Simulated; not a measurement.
{"formula": "TaNbAl2", "space_group": "P4/mmm", "property": "plasma frequency and Fermi velocity", "method": {"name": "r²SCAN", "program": "The DFT code and BoltzTraP2 26.3.1", "known_error": "In our tests on 28 metals, its plasma frequencies missed the measured ones by 13% in the median and were mostly too high, most of all in the magnets Fe and FeSn, at 1.7 and 2.6 times the measured."}, "notes": ["BoltzTraP2 interpolated the bands from 693 irreducible k-points. The sums over the Fermi surface are at 300 K, without spin–orbit coupling. The plasma frequency is Drude's, unscreened. All electrons are taken to have one mean free path λ, which isn't calculated. Correlations that make electrons heavier are left out."], "structure": {"cell": {"a": 3.992, "c": 4.173}, "sites": [["Ta", "1a", 0, 0, 0], ["Nb", "1c", 0.5, 0.5, 0], ["Al", "2e", 0, 0.5, 0.5]], "relaxed_in": "r²SCAN", "starting_structure": "a calculated one from the Alexandria database"}, "values": {"plasma_frequency_eV": 5.35, "rms_fermi_velocity_1e5_m_per_s": 6.68, "resistivity_times_mean_free_path_1e-16_ohm_m2": 12.5, "lowest_plasma_frequency_eV": 4.49, "highest_plasma_frequency_eV": 6.74, "resistivity_times_mean_free_path_along_best_axis_1e-16_ohm_m2": 8.58, "resistivity_times_mean_free_path_along_worst_axis_1e-16_ohm_m2": 16.1}, "ground_state": {"method": "r²SCAN", "program": "dft", "energy_above_hull_meV_per_atom": 75, "magnetic_order": "none"}, "notes_on_the_results": {"notes": ["The plasma frequency is 4.49 eV in the ab plane and 6.74 along c, with a root mean square of 5.35. On their own k-mesh, these sums have 0.41 states per eV and atom at the Fermi level.", "The resistivity times λ is 16.1 × 10⁻¹⁶ Ω m² in the ab plane and 8.58 along c, with a harmonic mean of 12.5."]}, "run_times": {"this_property": ["r²SCAN single point with band energies, 5 runs (4 atoms, 640 k-points): from 4 s (bands at 115 k-points) to 16 s (bands at 320 k-points) on 4 vCPUs, summing to 48 s.", "BoltzTraP2, band interpolation and Boltzmann transport, 3 runs (4 atoms, 4 bands): from 12 s (115 irreducible k-points) to 13 s (693 irreducible k-points) on 4 vCPUs (AMD EPYC), summing to 37 s.", "Together these used 5.7 vCPU-minutes."]}}